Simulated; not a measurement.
{"formula": "Cs2NaBiBr6", "space_group": "Fm-3m", "property": "refractive index and optical absorption", "method": {"name": "r²SCAN with spin–orbit coupling, by independent particles, with the shift that would give HSE06's gap without the coupling, and without excitons, local fields or phonons", "program": "dft", "known_error": "In our tests it missed 15 measured gaps of compounds of Tl, Pb or Bi by 0.4 eV on average, mostly too low, and eight refractive indices were 4% too high."}, "notes": ["Each transition is smeared by 0.1 eV, which limits how well an onset is placed.", "The remaining notes are on the crystal's structure and ground state.", "Without spin–orbit coupling, the gap in r²SCAN+rVV10 of a compound of Pb, Bi or Po can be far wider than the real one, as it is in PbTe and Bi₂Te₃.", "With spin–orbit coupling a gap in r²SCAN+rVV10 is usually too narrow, so it needn't be nearer the real one than the gap without."], "structure": {"cell": {"a": 11.333}, "sites": [["Cs", "8c", 0.25, 0.25, 0.25], ["Na", "4a", 0, 0, 0], ["Bi", "4b", 0.5, 0.5, 0.5], ["Br", "24e", 0.2501, 0, 0]], "relaxed_in": "r²SCAN+rVV10", "starting_structure": "a calculated one from the Materials Project"}, "values": {"refractive_index_at_long_wavelengths": 1.95, "electronic_permittivity": 3.8, "refractive_index_at_589_nm": 2.06, "abbe_number": 10, "onset_of_direct_absorption_at_1_per_μm_eV": 3.37, "onset_above_band_gap_eV": 0.27, "onset_of_direct_absorption_at_10_per_μm_eV": 3.37, "direct_absorption_at_589_nm_per_μm": 0, "efficiency_of_an_ideal_solar_cell_0.5_μm_thick_by_direct_absorption_percent": 1.7}, "ground_state": {"method": "r²SCAN+rVV10", "program": "dft", "energy_above_hull_meV_per_atom": 8, "magnetic_order": "none"}, "notes_on_the_results": {"notes": ["Every transition is moved up by 0.40 eV, which without the coupling would make the least direct gap 4.10 eV, as in HSE06. The coupling narrows r²SCAN's least direct gap by 0.73 eV, to 2.97 eV, which the shift makes 3.37 eV. It narrows r²SCAN's band gap by 0.78 eV, and the same change turns the 3.87 eV in HSE06 into 3.09 eV.", "Up to 10 eV, the mean ε₂, smoothed by 0.1 eV, has 5 peaks, of which the lowest in energy and the most prominent are 4.9 at 3.5 eV, 2.7 at 4.6 eV, 3.6 at 5.1 eV and 4.2 at 8.2 eV.", "Sunlight (AM1.5G) offers 1.4 mA/cm² above the band gap of 3.09 eV, of which a film 500 nm thick on a mirror, with no reflection at its front, absorbs 0.7 by direct transitions. With only the radiative loss of a perfect absorber with that gap, a film's efficiency would be 1.7%.", "Without the coupling, by the same functional and shift, absorption would reach 1 per μm at 4.10 eV, which is 0.23 eV above its band gap of 3.87 eV; the index at 589 nm would be 1.98; the Abbe number would be 16.9; a film's efficiency would be 0.0%."]}, "run_times": {"this_property": ["r²SCAN single point, 2 runs (10 atoms): 7 s (3×3×3 k-mesh) and 10 s (5×5×5 k-mesh) on 4 vCPUs (Intel Xeon).", "r²SCAN single point with band energies, 2 runs (10 atoms, 3×3×3 k-mesh): 15 s (bands at 21 k-points) and 19 s (bands at 22 k-points) on 4 vCPUs (Intel Xeon).", "HSE06 single point with band energies (10 atoms, 16 k-points, bands at 2 k-points): 12 s on 16 vCPUs (Intel Xeon).", "r²SCAN+SOC single point with band energies (10 atoms, 3×3×3 k-mesh, with a search for the band edges over many further k-points): 7 s on 16 vCPUs (Intel Xeon).", "r²SCAN+SOC single point with independent-particle optics (10 atoms, 4×4×4 k-mesh, 24×24×24 k-mesh for the optics, 208 bands): 18 min on 16 vCPUs (Intel Xeon).", "r²SCAN single point with independent-particle optics (10 atoms, 4×4×4 k-mesh, 24×24×24 k-mesh for the optics, 104 bands): 78 s on 16 vCPUs (Intel Xeon).", "r²SCAN single point with independent-particle optics (10 atoms, 4×4×4 k-mesh, 104 bands, k·p interpolation between the k-points): 64 s on 4 vCPUs (Intel Xeon).", "Together these used 5.3 vCPU-hours."]}}